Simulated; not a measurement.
{"formula": "TaCoNi14", "space_group": "Amm2", "property": "orbital make-up of the electronic states", "method": {"name": "r²SCAN, with Löwdin's projections of the states", "program": "our DFT code", "known_error": "In our tests on 61 crystals, our DFT code and VASP agreed within 0.05 eV on a centre and 1 point on a share nine times in ten, but another choice of orbitals often changes a share by 10 to 60% of itself, and typically moves a centre by 0.1 eV, or by 0.3 for an early metal's d and 0.7 for a metal's p."}, "notes": ["Our DFT code projects the states on free atoms' orbitals, made orthogonal by Löwdin's method, and our own script averages over energy, so counts and shares are approximate.", "A shell's centre is the mean energy of the middle 80% of its filled states, over all its element's atoms, and its marks are the means around their 10% and 90% points. Its count includes its share of the bonds, so a formally empty shell has one too.", "Energies are from the Fermi level, and states are counted down to −12 eV, or −17 for Ta 5d. A shell may have gaps between its marks, so its centre is a mean and needn't be a level. Weight in a distant band can pull a mark far out, and the centre too.", "Densities of states are of both spins, and are converged to about 5%, except beside narrow peaks and in dips. Those at the Fermi level are averaged over about 0.1 eV, so beside a steep edge they take in its tail.", "The rest of the states lies in shells that aren't named, such as most elements' outer s, or in no orbital, as between the atoms. Most metals' empty p shells aren't projected on, so their neighbours' counts and shares take in part of that weight.", "These states are calculated without spin–orbit coupling, which would split Ta 5d.", "The remaining notes are on the crystal's structure and ground state.", "r²SCAN puts the magnetic metals Cr, Fe and Co too low in energy beside many of their compounds, so one that has been made can seem unstable, most of all where that element is among its competing phases.", "r²SCAN can give a metal moments that are too large, or that the real one lacks, and can choose the wrong order."], "structure": {"cell": {"a": 8.16, "b": 4.979, "c": 8.631}, "sites": [["Ta", "2a", 0, 0, 0], ["Co", "2a", 0, 0, 0.4991], ["Ni", "2b", 0.5, 0, 0.3323], ["Ni", "2b", 0.5, 0, 0.8312], ["Ni", "4c", 0.2477, 0, 0.6638], ["Ni", "4c", 0.2551, 0, 0.1666], ["Ni", "4d", 0, 0.2477, 0.2502], ["Ni", "4e", 0.5, 0.2493, 0.5827], ["Ni", "8f", 0.2542, 0.2472, 0.4146]], "relaxed_in": "r²SCAN", "starting_structure": "a calculated one from the Alexandria database"}, "values": {"filled_shells": {"Ta 5d": {"electrons_per_atom": 4.2, "centre_eV": -3.78, "lower_mark_eV": -5.5, "upper_mark_eV": -1.1}, "Co 3d": {"electrons_per_atom": 7.8, "centre_eV": -2.65, "lower_mark_eV": -4.7, "upper_mark_eV": -0.7}, "Ni 3d": {"electrons_per_atom": 8.8, "centre_eV": -2.29, "lower_mark_eV": -4.2, "upper_mark_eV": -0.7}}, "states_at_the_fermi_level_per_eV_per_atom": 1.16, "mean_states_per_eV_per_atom_in_ranges_from_the_fermi_level": {"−1.5 to 0 eV": 1.74, "−0.3 to 0 eV": 1.16, "0 to 0.3 eV": 1.12, "0 to 1.5 eV": 0.71}, "shares_at_the_fermi_level_percent": {"Ni 3d": 85, "Co 3d": 5, "Ta 5d": 3, "the rest": 7}, "states_at_the_fermi_level_per_eV_per_atom_of_its_element": {"Ta 5d": 0.48, "Co 3d": 0.99, "Ni 3d": 1.12}}, "ground_state": {"method": "r²SCAN", "program": "our DFT code", "energy_above_hull_meV_per_atom": 86, "magnetic_order": "ferromagnetic"}, "notes_on_the_results": {"notes": ["Within 1.5 eV of the Fermi level the density of states, per eV and atom and averaged over about 0.1 eV, is highest (2.71) at the lower end of that range. Within 1.5 eV of the Fermi level it is lowest (0.44) at +0.70 eV."]}, "run_times": {"this_property": ["Our DFT code, r²SCAN single point with density of states (16 atoms, 320 k-points, 1,800-point k-mesh for the density of states, spin-polarised): 7.4 min on 16 vCPUs (Intel Xeon)."]}}